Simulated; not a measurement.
{"formula": "LaNiPd", "space_group": "Immm", "property": "magnetic ground state among collinear orders", "method": {"name": "r²SCAN", "program": "dft", "known_error": "On metals of V to Ni other than oxides and halides in our tests, it told rightly whether a magnet has a net moment or is an antiferromagnet in 82 of 96, made strong magnets' net moments 14% too large on average, and gave moments to 13 of 22 that have no magnetic order. Its competing phases and elements may have used any of our builds. Put on one zero, their energies agreed within 0.13 meV per atom in nine of ten, but about one magnetic run in fifty ended in another state."}, "notes": ["The moments are spins alone, and a site's is that within a sphere whose radius is about 0.4 of its atom's shortest bond.", "Plain r²SCAN's moments in the antiferromagnetic metals that we tested were about right where the measured ones are large, but 1 to 2 μB too high where those are about 2 μB or less. Plain r²SCAN also gives moments, small or large, to many metals that have no magnetic order."], "caution": "Some of these results are doubtful; see the notes after them.", "values": {"magnetic_order": "antiferromagnetic", "kind_of_order_is_decided_in_this_method": false, "net_moment_μB_per_formula_unit": 0.0, "site_moments_μB": {"Ni": [0.22, -0.22]}, "list_of_orders": [{"order": "the ground state's order (spins opposed in half of the Ni–Ni pairs at 4.72 Å)", "energy_meV_per_magnetic_atom": -0.5}, {"order": "parallel spins", "energy_meV_per_magnetic_atom": 0}, {"order": "spins opposed in all of the Ni–Ni pairs at 4.72 Å", "energy_meV_per_magnetic_atom": 0.5}, {"order": "no moments", "energy_meV_per_magnetic_atom": 1.8}]}, "structure": {"cell": {"a": 4.222, "b": 7.552, "c": 7.884}, "sites": [["La", "4i", 0, 0, 0.2511], ["Ni", "4g", 0, 0.3499, 0], ["Pd", "4h", 0, 0.322, 0.5]], "relaxed_in": "r²SCAN", "starting_structure": "a calculated one from the Alexandria database"}, "ground_state": {"method": "r²SCAN", "program": "dft", "energy_above_hull_meV_per_atom": 90}, "notes_on_the_results": {"notes": ["By their coarse meshes of k-points, the list's energies can be several meV off.", "The magnetic order is undecided, since the lowest states are too close to rank with confidence. The values are for one of them. Spins are parallel out to 4.22 Å, and opposed in half of the Ni–Ni pairs at 4.72 Å and in none at 4.79 Å. The spins form (011) layers 1.6 to 3.8 Å apart, two up and two down. DFT often gives a metal weak moments that the real one lacks, so this one's may not be real.", "This is the lowest state found from 11 collinear starts. The list's distances and energies, per Ni, are from rougher runs with fewer k-points, on the structure relaxed from parallel spins. With the full k-points, and relaxed only where that promised a gain, this state lies 1.0 meV per Ni below parallel spins. Relaxing this order promised next to no gain, so its structure is the one to which the parallel start relaxed."]}}